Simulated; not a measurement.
{"formula": "MnSbO4", "space_group": "Pbcn", "property": "electric field gradients and quadrupole couplings", "method": {"name": "r²SCAN+U (U = 1.7 eV on Mn)", "program": "dft", "known_error": "In our tests on 74 crystals, none a known magnet or with a U, 83 quadrupole couplings lay typically 10% from the measured ones, but small ones can be far off, and in four salts with nearly degenerate d orbitals Fe's Mössbauer splittings were mostly 1.6 to 3 times too large."}, "notes": ["The gradients are for atoms at rest. Vzz is the tensor's principal value of largest size. A coupling is the size of eQVzz/h, for the isotope's tabulated quadrupole moment Q (Stone, IAEA, INDC(NDS)-0833, 2021). A site's number counts its element's sites in the structure's order.", "Spin–orbit coupling is left out, which can move the gradients at and beside Sb. In our tests it moved some heavy elements' by next to nothing, and Bi's in Bi₂Se₃ by over half.", "The gradients are those of the magnetic state, whose order, uneven filling of the orbitals or slight distortion can give a site a gradient or an asymmetry that the structure's symmetry forbids. Where it makes a site's atoms differ, the largest is given. An NQR line leaves out the hyperfine field of that order, which would split it.", "The remaining notes are on the crystal's structure and ground state.", "In our tests on oxides, the gap in r²SCAN with a U missed measured ones by 0.5 eV on average, and was about as often too wide as too narrow.", "r²SCAN+U can choose the wrong magnetic order, or give one to a crystal that really has none."], "caution": "The crystal's structure or ground state is in some doubt; see the notes after the results.", "structure": {"cell": {"a": 4.654, "b": 5.591, "c": 10.274}, "sites": [["Mn", "4a", 0, 0, 0], ["Sb", "4c", 0, 0.2957, 0.25], ["O", "8d", 0.1994, 0.2554, 0.0832], ["O", "8d", 0.2349, 0.0278, 0.3293]], "relaxed_in": "r²SCAN+U (U = 1.7 eV on Mn)", "starting_structure": "a calculated one from the Alexandria database"}, "values": {"sites": {"Mn": {"Vzz_1e21_V_per_m2": 3.85, "asymmetry": 0.56, "isotope": "55Mn", "quadrupole_coupling_size_MHz": 30.7, "highest_NQR_line_MHz": 8.74}, "Sb": {"Vzz_1e21_V_per_m2": -9.49, "asymmetry": 0.1, "Vzz_axis": "towards a neighbouring O", "isotope": "121Sb", "quadrupole_coupling_size_MHz": 125, "highest_NQR_line_MHz": 37.3}, "O1": {"Vzz_1e21_V_per_m2": -10.8, "asymmetry": 0.46, "isotope": "17O", "quadrupole_coupling_size_MHz": 6.7, "highest_NQR_line_MHz": 1.93}, "O2": {"Vzz_1e21_V_per_m2": -10.8, "asymmetry": 0.8, "isotope": "17O", "quadrupole_coupling_size_MHz": 6.68, "highest_NQR_line_MHz": 1.83}}}, "ground_state": {"method": "r²SCAN+U", "program": "dft", "energy_above_hull_meV_per_atom": 11, "magnetic_order": "ferromagnetic", "kind_of_order_is_decided_in_this_method": false}, "notes_on_the_results": {"notes": ["Among the atoms of Sb, Vzz lies along 2 different directions.", "By Löwdin's projections, Sb's p orbital along the axis of Vzz holds 0.58 electrons, and the two across it 0.58 each on average. These counts move charge from anions to cations, so they compare only between sites with like neighbours, and to about 0.03 electron. In our tests an imbalance of under 0.2 electron followed the gradient poorly.", "The remaining notes are on the crystal's structure and ground state.", "The crystal lies 11 meV per atom above another structure of this formula, one built by analogy with a form of CrSbO₄, in space group Cmmm.", "The magnetic order is undecided, since the lowest states are too close to rank with confidence.", "The gap depends on the order: in r²SCAN+U and on the same k-points, another state, with opposed spins and no net moment, has a gap that is 0.23 eV wider.", "The electrons with a U may settle in several states, and this is the lowest that a search found in this cell."]}, "run_times": {"this_property": ["r²SCAN+U single point with electric field gradients (24 atoms, 168 k-points, spin-polarised): 35 s on 16 vCPUs (Intel Xeon).", "r²SCAN+U single point (24 atoms, 168 k-points, spin-polarised): 63 s on 16 vCPUs (Intel Xeon).", "Together these used 26 vCPU-minutes."]}}